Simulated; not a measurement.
{"property": "adsorption energy", "adsorbate": "SiH2(NHtBu)2", "adsorbate_name": "bis(tert-butylamino)silane", "adsorbate_formula": "C8H22N2Si", "surface": "Mo(110), with half a layer of O in threefold hollows (2×1)", "series": ["Adsorption of the disubstituted silanes, SiH2X2, on Mo(110), with half a layer of O in threefold hollows (2×1), changing the group X", "Adsorption of SiH2(NHtBu)2 on metals with adsorbed O, changing the metal, with its usual cover of O", "Adsorption of SiH2(NHtBu)2 on the metals, nitrides and oxides that meet in selective deposition, changing the surface"], "definition": "The energy of the slab with one adsorbate, less those of the relaxed clean slab and the free adsorbate, so that a negative one means binding. It has no zero-point, thermal or spin–orbit term.", "method": "Plane-wave PAW DFT, with a dipole correction and Gaussian smearing of 0.2 eV, extrapolated to none. r²SCAN+rVV10 relaxed the slabs at a cutoff of 570 eV with a shifted 2×2 mesh, and their energies are single points with a shifted 3×3 mesh. rev-vdW-DF2 and vdW-DF2 each relaxed the lowest structure and its references again, with no search of its own (so a looser form may be lower in it) and with the slab scaled to its own lattice, at 510 eV (570 for vdW-DF2). The free adsorbate is in a box, at Γ with 0.01 eV of smearing, relaxed from a conformer that the learned potential OrbMol chose. The DFT code's cutoffs are the middle of a smooth edge, and its single points have its search for lower electronic states. The slab's runs have no spin.", "slab": "The slab was cut from the bulk crystal, with 4 atomic layers. The lowest 2 are held at the bulk's places. Its pattern was then repeated in a wider cell. Its cell has 104 Mo and 13 O, and one adsorbate on one side, which is 0.55 per nm².", "search": "The learned potential PET-MAD with D3 and another learned potential proposed poses from 240 starts and 48 further moves. DFT took a few steps in 13 trials, and went on to relax 6. The search was for the whole molecule, and didn't look for its reactions, whose products may lie much lower. Starts were put in contact, so a barrier may lie between the gas and a structure here.", "known_errors": "This sort of face wasn't checked against measurements. On others r²SCAN+rVV10 mostly bound small adsorbates too strongly, with mean errors of 23% for atoms, radicals and CO on bare metals, 31% for other molecules there and 41% on bare conducting compounds. Against the RPA on its own structures, on Cu, Ru, Mo and TiN, r²SCAN+rVV10 bound molecules more strongly by 0.42 eV on average (44%, in 38 cases), and atoms and radicals by 0.45 eV (12%, in 17). rev-vdW-DF2 did so by 21% and 13%. In 70 random cases, two searches that were at least as thorough as this one differed by over 0.05 eV in five (by up to 1.2 eV, or about 50%), and in a sixth only one of them found a minimum with the molecule whole. So a lower structure is missed in a few per cent or more. In 25 cases, 1.3 to 2 times the area moved the energy by 0.02 eV on average (1%), and 0.19 at most. On ten metallic faces two more held layers moved CO's and O's energies by 0.06 eV on average (2%), and by 0.13 at most.", "notes": ["The pattern of O is borrowed from W(110)."], "adsorption_energy_eV": {"r²SCAN+rVV10": -1.6, "rev-vdW-DF2": -1.38, "vdW-DF2": -1.04}, "agreement": "The 3 functionals agree on the sign. They span 0.56 eV, or 35% of r²SCAN+rVV10's value.", "lower_product_from_another_start": {"about": "So in r²SCAN+rVV10 the whole adsorbate is at best metastable. The barrier to this wasn't calculated and may be high, and other products may lie lower.", "binding": "It is split into C8H21N2Si (bonded to the surface's O) and H (bonded to the surface's Mo). Within the adsorbate 1 Si–H bond opened.", "energy_from_the_same_zero_eV": {"r²SCAN+rVV10": -2.53, "rev-vdW-DF2": -2.2, "vdW-DF2": -1.72}}, "log10_of_the_desorption_rate_per_s": {"about": "Only an estimate, which takes the binding energy for the barrier. Its prefactor of 1e16 per second is assumed, and could be off by two or three powers of ten. Each 0.1 eV of error in the energy is about another, and r²SCAN+rVV10 mostly binds too strongly, so the true rate is probably higher, and may lie outside the range. A reaction may come first.", "150 °C": {"r²SCAN+rVV10": -3, "range_over_the_functionals": [-3, 4]}, "300 °C": {"r²SCAN+rVV10": 2, "range_over_the_functionals": [2, 7]}}, "in_r²SCAN+rVV10": {"geometry": {"about": "A bond here is a distance within 0.4 Å of the sum of two covalent radii, or 0.3 Å with H.", "binding": "1 of its H is bonded to 1 Mo of the surface. It donates 2 hydrogen bonds.", "bonds_to_the_surface": {"adsorbate H (which had bonds to 1 Si) to surface Mo (which had 1 O among its neighbours)": {"ang": [1.92], "bond_index_ICOBI": [0.17]}}, "hydrogen_bonds_ang": [{"adsorbate N–H···O": 1.96}, {"adsorbate N–H···O": 2.24}], "height_of_its_lowest_N_over_the_outermost_O_ang": 1.7, "its_most_changed_bonds_free_and_adsorbed_ang": {"Si–H": [[1.484, 1.58], [1.489, 1.47]], "C–N": [[1.469, 1.509], [1.468, 1.486]], "Si–N": [[1.712, 1.69], [1.72, 1.732]]}, "largest_move_in_the_slab_but_for_H_ang": {"O": 0.09}, "shortest_distance_to_its_periodic_images_ang": 5.43}, "parts_of_the_energy_eV": {"straining_the_slab": 0.14, "straining_the_adsorbate": 0.52, "between_its_periodic_images_without_the_slab": 0.0, "joining_the_two_in_those_shapes": -2.26}, "rVV10's_term_within_the_whole_eV": -0.88, "bader_charges_e": {"net_on_the_adsorbate's_atoms": 0.18, "at_its_closest_bonds_before_and_after": {"adsorbate H (which had bonds to 1 Si)": [-0.72, -0.69], "surface Mo (which had 1 O among its neighbours)": [0.38, 0.44]}}, "dipole_of_the_free_adsorbate_debye": 1.26, "work_function_clean_and_covered_eV": [5.18, 4.23], "d_band_centre_of_the_clean_site_from_the_fermi_level_eV": {"Mo": -0.36}, "other_relaxed_structures": [{"binding": "1 of its H is bonded to 1 Mo of the surface.", "closest_bonds": ["adsorbate H (which had bonds to 1 Si) to surface Mo (which had 1 O among its neighbours), 1.95 Å"], "energy_from_the_same_zero_eV": -1.49}], "structure": {"about": "In Å, from the slab's nearest atom, with z along the outward normal.", "cell_ang": [[13.704, 0.0, 0.0], [-5.41, 13.261, 0.0], [0.0, 0.0, 32.0]], "adsorbate": ["Si 0.90 0.46 3.03", "H 0.63 0.94 1.55", "H 1.25 1.75 3.64", "C -0.92 0.99 5.82", "C -1.54 0.57 4.48", "C -2.02 1.81 3.73", "C -2.70 -0.38 4.72", "N -0.52 -0.17 3.70", "H -1.66 1.51 6.43", "H -0.58 0.11 6.37", "H -0.07 1.66 5.68", "H -2.50 1.51 2.79", "H -2.76 2.36 4.31", "H -1.20 2.49 3.49", "H -3.48 0.11 5.31", "H -2.37 -1.28 5.25", "H -3.14 -0.68 3.76", "H -0.90 -0.97 3.21", "C 4.43 -1.57 3.44", "C 3.36 -0.59 3.89", "C 3.98 0.79 4.06", "C 2.76 -1.07 5.22", "N 2.28 -0.57 2.84", "H 4.02 -2.56 3.23", "H 4.91 -1.20 2.52", "H 5.21 -1.67 4.20", "H 4.37 1.17 3.11", "H 3.27 1.52 4.46", "H 4.82 0.72 4.76", "H 2.31 -2.05 5.11", "H 1.99 -0.38 5.57", "H 3.54 -1.13 5.99", "H 2.02 -1.54 2.65"], "nearest_atoms_of_the_slab": ["Mo 0.00 0.00 0.00", "O 2.22 -2.76 1.14", "Mo 1.68 2.00 0.00", "O -0.29 -1.70 1.18", "O 5.85 1.41 1.14", "O 4.77 -3.71 1.12", "O 3.32 2.44 1.13", "O 0.77 3.48 1.12", "O -2.81 -0.64 1.15", "Mo 5.08 -2.08 -0.04", "Mo 2.57 -1.03 0.01", "Mo -2.49 0.98 -0.04", "Mo -0.86 3.02 -0.01", "Mo 4.20 0.97 0.01", "O -1.74 4.47 1.13", "Mo 6.72 -0.06 0.01", "Mo 0.58 -3.12 0.00", "O -5.33 0.39 1.14", "Mo -1.93 -2.10 0.01", "Mo 3.11 -4.16 -0.01", "Mo -5.02 2.00 -0.05", "Mo -3.39 4.01 0.01"]}}, "as_the_other_functionals_relaxed_it": {"rev-vdW-DF2": {"lattice_longer_by_percent": 0.1, "bond_from_its_H_to_Mo_ang": 1.94}, "vdW-DF2": {"lattice_longer_by_percent": 2.7, "binding": "1 of its H is bonded to 1 Mo of the surface. It donates 1 hydrogen bond.", "bond_from_its_H_to_Mo_ang": 2.02}}, "orbital_levels_from_the_vacuum_eV": {"about": "An empty level within 1.2 eV of the vacuum is left out.", "r²SCAN+rVV10": {"free_adsorbate": {"highest_filled": -5.37}}}, "runs_below": "They are those on the slab with its adsorbate, and any that ran out of memory. The references' had like inputs, and are left out with their warnings. The first steps were stopped after six on purpose, which the DFT code can call a failure.", "run_times": ["relaxations with a learned potential, and not DFT (150 atoms): 55 s on one shared H100.", "search for poses with the learned potential PET-MAD-S 1.6.0 and D3 (150 atoms): 1,512 s on 16 vCPUs (Intel Xeon).", "r²SCAN+rVV10 first steps from several poses in the DFT code, 4 runs (150 atoms): 860 to 4,214 s each on 16 vCPUs (AMD EPYC, Intel Xeon).", "r²SCAN+rVV10 relaxation, 6 runs (150 atoms): 1,267 to 4,239 s each on 16 vCPUs (AMD EPYC, Intel Xeon).", "r²SCAN+rVV10 single point, 3 runs (150 atoms): 315 to 1,282 s each on 32 vCPUs (AMD EPYC, Intel Xeon).", "rev-vdW-DF2 relaxation, 2 runs (150 atoms): 534 to 1,292 s each on 16 vCPUs (Intel Xeon).", "rev-vdW-DF2 single point, 2 runs (150 atoms): 91 to 112 s each on 32 vCPUs (AMD EPYC).", "vdW-DF2 relaxation, 2 runs (150 atoms): 2,999 to 3,810 s each on 16 vCPUs (Intel Xeon).", "vdW-DF2 single point, 2 runs (150 atoms): 132 to 211 s each on 32 vCPUs (AMD EPYC, Intel Xeon)."]}